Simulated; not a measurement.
{"formula": "LiAuF6", "space_group": "R-3", "property": "Seebeck coefficient against doping and temperature", "of": {"carriers": "holes"}, "method": {"name": "Boltzmann equation at a constant relaxation time, on r²SCAN's bands with spin–orbit coupling", "program": "The DFT code and BoltzTraP2 26.3.1", "known_error": "In our only tests with gaps over 1 eV in r²SCAN, on three oxides and TiCoSb, whose gaps reach 2.2 eV, it fell short of all 14 measured coefficients, typically by a third."}, "notes": ["BoltzTraP2 interpolated the bands from 92 k-points that symmetry leaves distinct, and misses further points near the edges by about 1 meV.", "Each mass is that of one parabolic band with as many holes and the same conductivity or Seebeck coefficient.", "The values without an axis are for grains of all orientations side by side.", "While one sign of carrier conducts, the coefficient depends on how the relaxation time changes with energy, and not on its length. The second set of values has scattering in proportion to the density of states, which in doped crystals missed measurements by more, nearly always falling short, and sometimes had the wrong sign.", "Doping only moves the Fermi level in the static crystal's bands, which is crude at 10²¹ per cm³. Phonon drag and polarons are left out, and whether the crystal can be so doped or so heated isn't calculated.", "The remaining notes are on the crystal's structure and ground state.", "In our tests on compounds of Rh, Ir, Pd, Pt or Au with oxygen or a halogen, the gap in r²SCAN was typically 30 to 50% narrower than HSE06's, which may itself be too wide."], "caution": "Some of these results are doubtful; see the notes after them.", "values": {"net_doping_per_cm3": [1e+18, 1e+19, 1e+20, 1e+21], "seebeck_coefficient_microvolt_per_K": {"300 K": [810, 611, 413, 217], "600 K": [850, 651, 453, 253], "900 K": [864, 666, 467, 267]}, "seebeck_coefficient_with_scattering_by_density_of_states_microvolt_per_K": {"300 K": [770, 572, 374, 186], "600 K": [856, 657, 459, 264], "900 K": [884, 686, 488, 290]}, "seebeck_coefficient_by_axis_microvolt_per_K": {"a": {"300 K": [810, 611, 413, 217], "600 K": [849, 650, 452, 252], "900 K": [863, 665, 466, 266]}, "c": {"300 K": [810, 611, 413, 217], "600 K": [851, 653, 454, 254], "900 K": [866, 668, 469, 269]}}, "conductivity_over_relaxation_time_1e18_per_ohm_m_s": {"300 K": [0.0033, 0.033, 0.33, 3.1], "600 K": [0.0021, 0.021, 0.21, 2.0], "900 K": [0.0016, 0.016, 0.16, 1.5]}, "conductivity_over_relaxation_time_by_axis_1e18_per_ohm_m_s": {"a": {"300 K": [0.003, 0.03, 0.29, 2.8], "600 K": [0.0019, 0.019, 0.19, 1.8], "900 K": [0.0014, 0.014, 0.14, 1.4]}, "c": {"300 K": [0.004, 0.04, 0.39, 3.7], "600 K": [0.0026, 0.026, 0.26, 2.5], "900 K": [0.002, 0.02, 0.2, 1.9]}}, "fermi_level_below_the_valence_band_top_eV": {"300 K": [-0.19, -0.13, -0.07, -0.01], "600 K": [-0.43, -0.31, -0.19, -0.07], "900 K": [-0.68, -0.5, -0.32, -0.14]}, "conductivity_mass_in_electron_masses": {"300 K": [8.5, 8.5, 8.6, 9.2], "600 K": [13, 13, 13, 14], "900 K": [18, 18, 18, 18]}, "seebeck_mass_in_electron_masses": {"300 K": [12, 12, 12, 11], "600 K": [7.9, 7.9, 7.9, 7.5], "900 K": [5.9, 5.9, 5.9, 5.6]}, "highest_power_factor_over_relaxation_time_1e10_W_per_m_K2_s": {"300 K": 14, "600 K": 13, "900 K": 11}, "doping_at_that_power_factor_per_cm3": {"300 K": 1e+21, "600 K": 1e+21, "900 K": 1e+21}, "seebeck_coefficient_at_that_power_factor_microvolt_per_K": {"300 K": 217, "600 K": 253, "900 K": 267}, "gap_of_these_bands_eV": 2.64}, "structure": {"cell": {"a": 4.961, "c": 13.644}, "sites": [["Li", "3a", 0, 0, 0], ["Au", "3b", 0, 0, 0.5], ["F", "18f", 0.0125, 0.3615, 0.248]], "relaxed_in": "r²SCAN", "starting_structure": "a calculated one from the Materials Project"}, "ground_state": {"method": "r²SCAN", "program": "dft", "energy_above_hull_meV_per_atom": 0, "magnetic_order": "none"}, "notes_on_the_results": {"notes": ["The holes are so heavy that they may hop rather than move in bands, which the calculation assumes.", "The bands have a gap of 2.64 eV, against a gap of 2.64 eV without spin–orbit coupling.", "Within 0.3 eV of their top, the valence bands have maxima at the zone-boundary point k = (0, 0.5, 1) (3 valleys). Here k is in the reciprocal axes of the conventional cell. Valleys with a barrier of under 15 meV between them count as one.", "The highest power factor is sought among the dopings of 10¹⁷ to 10²¹ per cm³ that give the coefficient the carriers' own sign, and leave the Fermi level within 0.5 eV of the gap. At 300, 600 and 900 K it is still rising at one of those limits."]}, "run_times": {"this_property": ["r²SCAN+SOC single point with band energies, 2 runs (8 atoms, 98 k-points): 7 s (bands at 54 k-points) and 8 s (bands at 74 k-points) on 16 vCPUs (AMD EPYC).", "BoltzTraP2, band interpolation and Boltzmann transport (8 atoms, 7 bands, 92 irreducible k-points): 6 s on 4 vCPUs (AMD EPYC).", "BoltzTraP2, band interpolation and search for valleys (8 atoms, 7 bands, 92 irreducible k-points): 2 s on 4 vCPUs (AMD EPYC).", "Together these used 4.5 vCPU-minutes."]}}